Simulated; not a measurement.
{"formula": "Rb3Cu2PdF9", "space_group": "C2", "property": "magnetic ground state among collinear orders", "method": {"name": "r²SCAN+U (U = 3 eV on Cu)", "program": "dft", "known_error": "It can choose the wrong order, or give one to a crystal that really has none, and on three antiferromagnets of divalent Cu in our tests, r²SCAN with a U made the strongest coupling 1.3 to 1.9 times the measured one. Its competing phases and elements may have used any of our builds. Put on one zero, their energies agreed within 0.13 meV per atom in nine of ten, but about one magnetic run in fifty ended in another state."}, "notes": ["The moments are spins alone, and a site's is that within a sphere whose radius is about 0.4 of its atom's shortest bond.", "A label such as F5 counts that element's sites, in the structure's order.", "Where Cu is beyond divalent, the gap and the moments can be false: r²SCAN with a U gave both to LaCuO₃, whose films are paramagnetic metals (Wang et al., arXiv:2504.07369, 2025).", "With a U, an order of the d orbitals can distort a crystal far more than it really does."], "caution": "Some of these results are doubtful; see the notes after them.", "values": {"magnetic_order": "antiferromagnetic", "kind_of_order_is_decided_in_this_method": true, "net_moment_μB_per_formula_unit": 0.0, "site_moments_μB": {"Cu": [0.75, -0.75], "Pd": [1.33, -1.33], "F5": [0.05, -0.05], "F2": [0.09, -0.09]}, "list_of_orders": [{"order": "the ground state's order (spins opposed in all of the Cu–Cu pairs at 4.01 Å, all of the Cu–Pd pairs at 4.15 Å, all of the Cu–Cu pairs at 4.20 Å and all of the Cu–Pd pairs at 4.30 Å)", "energy_meV_per_magnetic_atom": -2.3}, {"order": "Cu opposed to Pd (spins opposed in none of the Cu–Cu pairs at 4.01 Å, all of the Cu–Pd pairs at 4.15 Å, none of the Cu–Cu pairs at 4.20 Å and all of the Cu–Pd pairs at 4.30 Å)", "energy_meV_per_magnetic_atom": 0}, {"order": "spins opposed in all of the Cu–Cu pairs at 4.01 Å, 3/4 of the Cu–Pd pairs at 4.15 Å, half of the Cu–Cu pairs at 4.20 Å and none of the Cu–Pd pairs at 4.30 Å", "energy_meV_per_magnetic_atom": 10.0}]}, "structure": {"cell": {"a": 10.118, "b": 5.964, "c": 7.246, "beta": 91.5}, "sites": [["Rb", "2a", 0, 0, 0], ["Rb", "4c", 0.1676, 0.512, 0.6674], ["Cu", "4c", 0.1638, 0.5048, 0.1619], ["Pd", "2b", 0, 0.022, 0.5], ["F", "2a", 0, 0.4924, 0], ["F", "4c", 0.0809, 0.7686, 0.3319], ["F", "4c", 0.0883, 0.2815, 0.3197], ["F", "4c", 0.1764, 0.0123, 0.6758], ["F", "4c", 0.2409, 0.722, 0.0077]], "relaxed_in": "r²SCAN+U (U = 3 eV on Cu)", "starting_structure": "a calculated one from the Alexandria database"}, "ground_state": {"method": "r²SCAN+U", "program": "dft", "energy_above_hull_meV_per_atom": 15}, "notes_on_the_results": {"notes": ["By their coarse meshes of k-points, the list's energies can be several meV off.", "The crystal's relaxation began in space group P-3m1 with 15 atoms in the primitive cell, and didn't keep that symmetry.", "Spins are opposed in all of the Cu–Cu pairs at 4.01 Å and in all of the Cu–Pd pairs at 4.15 Å. The spins form alternating (001) layers, 2.4 Å apart. The pairs that F bridges at over 140° are Cu–F–Cu at 4.01 Å (176°) and 4.20 Å (176°), all opposed; and Cu–F–Pd at 4.15 Å (179 to 180°) and 4.30 Å (179°), all opposed.", "This is the lowest state found from 13 collinear starts. The list's distances and energies, per Cu or Pd atom, are from rougher runs with fewer k-points, on the structure relaxed from parallel spins. With the full k-points, and relaxed only where that promised a gain, this state lies 2.3 meV per Cu or Pd atom below the state that parallel spins led to. Relaxing this order promised next to no gain, so its structure is the one to which the parallel start relaxed. Some spins of a parallel start turned over by themselves, so there is no relaxed parallel state to compare with. The list leaves out further states, from +18.8 up.", "The electrons with a U may settle in several states, and this is the lowest that a search found in this cell. The orbitals with a U have less symmetry than the starting structure, and the atoms were free to follow. A run that starts from free atoms' orbitals, with high parallel spins, ends instead in a metal. That lies 24 meV per atom above the lowest state that a search of the orbitals finds, with both on a starting guess that a learned potential had relaxed and DFT hadn't.", "The crystal has moments on Pd, which has no U, and in our tests on such compounds the gap in r²SCAN+U was typically a third of HSE06's."]}}